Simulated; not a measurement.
{"formula": "Ca2Al(SO4)2ClF2·4H2O", "space_group": "I4/m", "property": "lattice thermal conductivity", "of": {"temperature_K": 600}, "method": {"name": "the phonons' Boltzmann equation with three-phonon, four-phonon and isotope scattering, and wave-like tunnelling between branches, on forces from r²SCAN", "program": "The DFT code, phono3py 4.13 and FourPhonon 1.3, with our own scripts for the force constants", "known_error": "In our tests near 300 K, some in PBEsol, crystals that were too anharmonic for this method or had imaginary modes came out at 0.3 to 4 times the measured value."}, "notes": ["An element's sites are numbered in the order in which the structure lists them.", "Wavevectors q are in the reciprocal axes of the conventional cell.", "The remaining notes are on the crystal's structure and ground state.", "The gap in r²SCAN is typically 20 to 30% too narrow, by our tests."], "caution": "Some of these results are doubtful; see the notes after them.", "structure": {"cell": {"a": 6.842, "c": 13.266}, "sites": [["Ca", "4e", 0, 0, 0.2997], ["Al", "2a", 0, 0, 0], ["H", "16i", 0.1062, 0.3371, 0.0601], ["S", "4d", 0, 0.5, 0.25], ["Cl", "2b", 0, 0, 0.5], ["O", "8h", 0.0502, 0.2759, 0], ["O", "16i", 0.067, 0.6631, 0.3148], ["F", "4e", 0, 0, 0.1323]], "relaxed_in": "r²SCAN", "starting_structure": "a measured one from the Crystallography Open Database"}, "values": {"conductivity_W_per_m_K": null}, "ground_state": {"method": "r²SCAN", "program": "dft", "energy_above_hull_meV_per_atom": 2, "magnetic_order": "none"}, "notes_on_the_results": {"notes": ["The conductivity isn't settled, since the calculation gives its phonons a mean width of 29.6% of their frequencies, counting none as over 100%, which is too wide for the method, whose limit is 8%. That width may be the method's error, since the crystal has stiff bonds, with phonons up to 3559 cm⁻¹, and where such bonds swing, as in a molecular ion, this method can overstate four-phonon scattering. Without four-phonon scattering, whose calculated rates are unsure once they are so high, the mean width would be 7.8%. The fitted force constants give no imaginary phonon.", "The solution itself came to 1.77 W/(m K), as a mean over directions. That and the figures below may be far off, and count as no values. In our tests, crystals that were too anharmonic mostly came out at 0.4 to 0.9 times their measured conductivities, but CuI at 4 times. The force constants were fitted to the forces in 50 randomly displaced supercells, with Born charges found by perturbation theory with r²SCAN.", "By direction, the solution came to 1.43 W/(m K) in the plane of a and b, and 2.45 along c.", "The heat capacity is 2.87 MJ/(m³ K). In displacements as large as classical thermal motion's, the cubic forces are 22% of the harmonic ones. The strongest bonds set that figure, which says little of a loosely held atom. Over all the modes, most of which carry little heat, the phonons' widths are on average 29.6% of their frequencies, and would be 7.8% without four-phonon scattering. Four-phonon collisions make 47% of the scattering of those that carry the heat.", "Half of the heat is carried by phonons below 61 cm⁻¹, and nine tenths below 204, in a spectrum that reaches 3559 and whose widest gap runs from 1647 to 3437. Half is carried by free paths of over 2.8 nm, in modes that hold 0.76% of the heat capacity. Half is carried by phonons that are faster than 2.6 km/s, and half by those that live longer than 1.1 ps. These medians follow whichever modes still carry the heat, so more scattering can raise them.", "By frequency, in steps of 50 cm⁻¹ from zero, the shares of the heat are 29, 40, 8, 12, 5 and 2%, with 4% above 300. By branch, counted from the lowest at each wavevector, the first 6 carry 26, 20, 15, 1, 1 and 2%, and the other 78 together 34%.", "These are the 8 modes with the largest shares of the heat on this mesh of 150 wavevectors, each with its number of equivalent wavevectors, its frequency, speed and lifetime, and their joint share: branch 1 at q = (1/5, 0, 0), ×4, 24 cm⁻¹, 2.7 km/s, 4.8 ps, 6.2%; branch 2 at q = (1/5, 0, 0), ×4, 26 cm⁻¹, 2.6 km/s, 5.2 ps, 6.1%; branch 1 at q = (1/5, 0, 1/3), ×8, 32 cm⁻¹, 2.5 km/s, 3.0 ps, 5.4%; branch 3 at q = (1/5, 0, 0), ×4, 56 cm⁻¹, 4.8 km/s, 1.2 ps, 4.8%; branch 3 at q = (0, 0, 1/3), ×2, 62 cm⁻¹, 6.6 km/s, 1.4 ps, 4.5%; branch 2 at q = (1/5, 0, 1/3), ×8, 50 cm⁻¹, 3.1 km/s, 1.4 ps, 4.0%; branch 1 at q = (1/5, 1/5, 0), ×4, 37 cm⁻¹, 2.6 km/s, 3.7 ps, 3.6%; branch 3 at q = (1/5, 0, 1/3), ×8, 70 cm⁻¹, 3.8 km/s, 0.81 ps, 3.3%. The modes nearest Γ also stand for the longer waves that the mesh misses, so their shares, and those of the lowest frequencies, depend on the mesh. The four-phonon rates are sampled at random, so the lifetime and share of a mode that is scattered mostly that way can be far off.", "It would be 28% higher without four-phonon scattering, the same with one isotope of each element, and the same by relaxation times. Tunnelling between modes gives 77% of it, or 1.4 W/(m K), which is left out of the shares of the heat above. Our own correction for the longest sound waves, which phono3py's mesh samples poorly, gives 4% of the conductivity. In grains of 100 nm, whose walls scatter every phonon, it is 1.75 W/(m K), or 99% as much. That includes 1.4 W/(m K) of tunnelling, which was calculated again with the walls' scattering added to the modes' widths. Of the heat in those grains, tunnelling aside, half is carried below 62 cm⁻¹ and nine tenths below 206, and the lowest three branches carry 60%. With tunnelling, the conductivity within such a grain is 1.40 W/(m K) along a, 1.40 along b and 2.43 along c. Tunnelling isn't calculated again for the mean values without four-phonon scattering and with one isotope of each element, but is held at 1.4 W/(m K).", "By the fitted force constants, the lowest optical mode at Γ is 74 cm⁻¹, moving the atoms mostly perpendicular to c, with 41% of its kinetic energy on Cl and 40% on O (32% on O2); and the lowest mode of the waves that double the cell, at the zone-boundary point q = (0, 0, 1), is 52 cm⁻¹, moving the atoms mostly perpendicular to c, with 48% of its kinetic energy on O (47% on O2), 27% on Ca and 23% on S. A mode can be low because its atoms are heavy, so these shares needn't show which atom is held most loosely.", "At 600 K its phonons are strongly damped. Heat then also shifts their frequencies, which is left out, and can change the value by a third or more. The widths and the four-phonon share may be too high, and the conductivity too low, since the crystal has stiff bonds, with phonons up to 3559 cm⁻¹, and where such bonds swing, as in a molecular ion, this method can overstate four-phonon scattering. Hydrogen's zero-point motion is large, and its effect on the force constants is left out. In our test, r²SCAN gave LiH 1.5 times its measured conductivity, and NaH 3 times a pressed pellet's.", "A separate calculation of its harmonic spectrum, by frozen waves, found no imaginary mode at its own wavevectors."]}, "run_times": {"this_property": ["Drawing of randomly displaced supercells: 3 s on 4 vCPUs (Intel Xeon).", "r²SCAN single point, 52 runs: from 5 s (84 atoms, 4 k-points) to 24 s (140 atoms, 9 k-points) on 16 vCPUs (AMD EPYC), summing to 9.5 min.", "r²SCAN single point, 2 runs (84 atoms, 2 k-points): 16 s each on 4 vCPUs (AMD EPYC).", "r²SCAN DFPT permittivity and Born charges with their ground state (28 atoms, 32 k-points, further k-points of its own for the field's response): 15 s on 16 vCPUs (AMD EPYC).", "phono3py and FourPhonon, phonon Boltzmann transport with three-phonon scattering and randomly sampled four-phonon processes, after a fit of force constants to given forces (28 atoms, 150 three-phonon q-points): 3.9 min on 16 vCPUs (AMD EPYC).", "Together these used 3.7 vCPU-hours."]}}